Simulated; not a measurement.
{"subject": "Diffusion of one C adatom on Al(110)", "series": ["Adatoms on Al(110), in which the adatom changes", "C adatoms on metals' fcc (110) faces, in which the substrate's metal changes"], "substrate": "The cell has Al₈₄ and one adatom, in 11.28 × 11.97 Å at 90°, and is 24.0 Å high. It was cut from the fcc crystal (a = 3.990 Å in r²SCAN+rVV10), with close-packed rows along x, and its lowest 36 atoms are held. The clean slab was relaxed in each semilocal method, also from one random shake, which found nothing lower by over 0.02 eV. No other reconstruction was tried, whatever the real face does.", "method": {"r²SCAN+rVV10": "Plane-wave PAW in the DFT code, with a cutoff of 450 eV (the middle of a smooth one), 3 × 3 k-points centred on Γ, Gaussian smearing of 0.15 eV extrapolated to zero, and a dipole correction. Sites and saddles were run without spin, unless a test of each found a lower magnetic state. Each site and saddle is converged to 0.03 eV/Å on DFT's own forces, and each saddle's DFT curvature along its path is negative or nearly zero, unless a doubt says otherwise. Forces had an SCF tolerance of 1e-6 eV an atom, which is looser than the default. Each energy had the default, and the program's search for lower electronic states.", "PBEsol": "Converged in the same way at its own lattice constant (+0.6%), with a cutoff of 420 eV. r²SCAN+rVV10's points didn't give its barriers, so it had a search of its own, from those paths.", "RPBE": "Converged in the same way at its own lattice constant (+1.9%), with a cutoff of 420 eV. Its points began at r²SCAN+rVV10's, and it had no search of its own for other sites or paths.", "search": "The learned potential PET-MAD-S v1.6.0, corrected to this case's 14 r²SCAN+rVV10 points, proposed the structures. From 7 unlike places it found 3 sites and traced 4 paths between sites. Exchange with the surface's atoms isn't covered. Every energy here is DFT's, but which sites a saddle joins, and the stability of each point in other directions, rest on that corrected potential.", "left_out": "The energies have no zero-point or thermal part, and no spin–orbit coupling. The cell is neutral, and the surface has no defects but those named."}, "known_errors": ["Against 87 measured barriers on flat faces, mostly of metals, r²SCAN+rVV10's median error is 26% (0.08 eV), more often too high than too low, which misses our mark of 20%. Between cases that share an adatom or a substrate and differ by over 0.1 eV, it has the right order in 169 of 186 pairs, with a mean error of 47% of the mean difference. The measurements have errors too, and those of different laboratories sometimes differ severalfold. On the 67 that all three have, the median errors are 25% in r²SCAN+rVV10, 26% in PBEsol and 19% in RPBE.", "Against 26 measured adsorption energies of metal atoms, nearly all on metals, r²SCAN+rVV10's median error is 26% (0.53 eV; always guessing the measured median gives 15%), and it binds too strongly in 21. That misses our mark of 10%.", "A harder search from other starts, begun on another potential, was made for 24 random cases of this sort. It changed none of 31 barriers by over 0.03 eV, and 2 more had a value in only one of the searches. Rearranged structures are only met by chance, and it met one over 0.1 eV below the usual search's lowest in 1 of those cases. In one its lowest site was 1.6 eV (20%) higher.", "In 15 random cases on flat metals, two more layers with a finer k-mesh and more vacuum changed barriers by a mean of 0.01 eV (2% of their mean size) and at most 0.03 eV, and adsorption energies by a mean of 0.04 eV (1% or less of their mean size) and at most 0.14 eV. In 1 case the larger cell gave no barrier. In one more the two cells' lowest sites were unlike structures, 2.8 eV apart.", "In 11 random cases on flat metals, a wider cell changed barriers by a mean of 0.01 eV (3% of their mean size) and at most 0.07 eV, and adsorption energies by a mean of 0.04 eV (1% of their mean size) and at most 0.11 eV. In one more the two cells' lowest sites were unlike structures, 1.1 eV apart."], "meanings": "An adsorption energy is from the clean slab and the free atom, and is negative where the atom binds. A barrier for hopping is the highest saddle on the lowest route that was found from the adatom's lowest site to a copy of it, less that site's energy. A structure counts as rearranged, and not as a site, if an atom of the slab has left its place, or if the adatom lies over 2 Å below where it would touch the slab from above (by covalent radii).", "energies_eV": {"barrier for hopping, in the easiest direction": {"r²SCAN+rVV10": 0.585, "PBEsol": 0.565, "RPBE": 0.529}, "barrier for hopping, in any other direction": {"r²SCAN+rVV10": 0.701, "PBEsol": 0.729, "RPBE": 0.625}, "adsorption energy": {"r²SCAN+rVV10": -6.718, "PBEsol": -7.3, "RPBE": -6.374}}, "agreement_between_methods": ["The barrier for hopping spans 0.056 eV among these 3 methods, or 10% of their mean size.", "The adsorption energy spans 0.926 eV among these 3 methods, or 14% of their mean size.", "They agree on the sign of each energy that more than one of them gives."], "rates_per_second": {"about": "At 25, 100, 250 and 400 °C, for crossing one copy of that saddle from the site that its barrier counts from, by transition-state theory with no tunnelling or recrossing. The prefactors haven't been checked against measurements, and an error of 0.1 eV in a barrier changes a rate 49-fold at 25 °C and 5.6-fold at 400 °C.", "hopping, in the easiest direction": {"prefactor": "6.2e12, 7.8e12, 1.1e13, 1.4e13 (assumed to be kT/h, so these rates may be tenfold off or more)", "r²SCAN+rVV10": "8.0e2, 9.8e4, 2.5e7, 5.8e8", "PBEsol": "1.7e3, 1.8e5, 3.9e7, 8.3e8", "RPBE": "7.1e3, 5.6e5, 8.7e7, 1.5e9", "fastest_over_slowest": "8.8, 5.7, 3.5, 2.6"}, "hopping, in any other direction": {"prefactor": "6.2e12, 7.8e12, 1.1e13, 1.4e13 (assumed to be kT/h, so these rates may be tenfold off or more)", "r²SCAN+rVV10": "8.8e0, 2.6e3, 1.9e6, 7.9e7", "PBEsol": "3.0e0, 1.1e3, 1.0e6, 4.9e7", "RPBE": "1.7e2, 2.8e4, 1.0e7, 2.9e8", "fastest_over_slowest": "57, 25, 10, 6"}}, "routes_in_r²SCAN+rVV10": {"barrier for hopping, in the easiest direction": "The route runs along the close-packed rows. On the corrected potential the route has 2 moves, of 1.5 and 1.5 Å, and advances by (-2.8, 0.0) Å.", "barrier for hopping, in any other direction": "The route runs across the close-packed rows. On the corrected potential the route has 4 moves, of 1.5, 2.0, 2.0 and 1.5 Å, and advances by (0.0, 4.0) Å."}, "sites_and_saddles_in_r²SCAN+rVV10": {"lowest site": {"place": "a hollow of the trough", "nearest_neighbours_A": "1 Al at 2.04, 4 Al at 2.09", "height_over_the_clean_slab's_outermost_atom_A": 0.39, "most_displaced_atom_of_the_slab": "Al, by 0.46 Å", "adatom's_Bader_charge_e": -3.21, "adatom's_Hirshfeld_moment_muB": 0.0, "change_in_the_work_function_eV": 0.0, "atoms_around_the_adatom_A": "C 0.00 0.00 0.00; Al 0.00 0.00 -2.04; Al -1.38 -1.55 -0.27; Al 1.38 -1.55 -0.27; Al -1.38 1.55 -0.27; Al 1.38 1.55 -0.27; Al -2.91 0.00 -1.90; Al 2.91 0.00 -1.90; Al 0.00 -3.75 -1.31; Al 0.00 3.75 -1.31; Al 1.42 -2.04 -3.14; Al 1.42 2.04 -3.14; Al -1.42 -2.04 -3.14; Al -1.42 2.04 -3.14"}, "saddle of the hop in the easiest direction": {"energy_over_the_lowest_site_eV": 0.585, "place": "0.7 Å from a long bridge, in the trough", "nearest_neighbours_A": "1 Al at 1.97, 1 Al at 1.98, 1 Al at 2.03, 1 Al at 2.19", "height_over_the_clean_slab's_outermost_atom_A": 0.13, "most_displaced_atom_of_the_slab": "Al, by 0.64 Å", "adatom's_Bader_charge_e": -3.08, "adatom's_Hirshfeld_moment_muB": 0.0, "change_in_the_work_function_eV": 0.03, "adatom's_rough_share_of_the_motion_along_the_path": 0.64, "atoms_around_the_adatom_A": "C 0.00 0.00 0.00; Al 0.88 1.77 0.08; Al -0.85 -0.39 -1.75; Al 0.46 -1.98 0.06; Al -1.81 1.22 0.06; Al 1.97 -0.23 -1.43; Al -2.35 -2.32 -0.09; Al 0.64 1.75 -2.93; Al 0.64 -2.32 -2.89; Al -0.78 3.54 -1.16; Al -3.62 -0.31 -1.43; Al 3.56 1.71 -0.12; Al -2.18 1.71 -2.84; Al 3.37 -2.20 -0.13"}, "saddle of the hop in another direction": {"energy_over_the_lowest_site_eV": 0.701, "place": "0.8 Å from a hollow of the trough", "nearest_neighbours_A": "2 Al at 1.93, 1 Al at 1.98", "height_over_the_clean_slab's_outermost_atom_A": 0.48, "most_displaced_atom_of_the_slab": "Al, by 0.21 Å", "adatom's_Bader_charge_e": -2.55, "adatom's_Hirshfeld_moment_muB": 0.0, "change_in_the_work_function_eV": 0.11, "adatom's_rough_share_of_the_motion_along_the_path": 0.48, "atoms_around_the_adatom_A": "C 0.00 0.00 0.00; Al -1.56 1.07 -0.39; Al 1.57 1.06 -0.38; Al 0.01 -0.74 -1.83; Al -1.39 -2.67 -0.44; Al 1.43 -2.70 -0.45; Al 0.01 3.11 -1.69; Al -2.88 -0.83 -1.90; Al 2.90 -0.83 -1.89; Al -1.43 1.19 -3.27; Al 1.45 1.19 -3.26"}, "other site 1": {"energy_over_the_lowest_site_eV": 0.008, "place": "a long bridge, in the trough", "nearest_neighbours_A": "2 Al at 1.95, 2 Al at 1.96", "height_over_the_clean_slab's_outermost_atom_A": -0.21, "most_displaced_atom_of_the_slab": "Al, by 0.19 Å", "adatom's_Bader_charge_e": -2.96, "adatom's_Hirshfeld_moment_muB": 0.0, "change_in_the_work_function_eV": 0.03, "atoms_around_the_adatom_A": "C 0.00 0.00 0.00; Al 0.00 -1.92 0.32; Al 0.00 1.92 0.31; Al -1.59 0.00 -1.15; Al 1.59 0.00 -1.14; Al 0.00 -2.05 -2.61; Al 0.00 2.06 -2.61; Al -2.91 2.06 0.26; Al 2.91 -2.06 0.26; Al -2.91 -2.06 0.26; Al 2.91 2.06 0.26"}}, "in_the_other_searches": {"PBEsol": {"lowest site": {"place": "a hollow of the trough", "nearest_neighbours_A": "1 Al at 2.04, 4 Al at 2.10", "size_of_the_adatom's_moment_muB": 0.0}, "saddle of the easiest hop": {"place": "0.7 Å from a long bridge, in the trough", "nearest_neighbours_A": "2 Al at 1.99, 1 Al at 2.03, 1 Al at 2.17", "size_of_the_adatom's_moment_muB": 0.0}}}, "clean_surface": {"work_function_eV": {"r²SCAN+rVV10": 4.03, "PBEsol": 4.01, "RPBE": 3.91}}, "free_atom": {"moment_muB": {"r²SCAN+rVV10": 2.0, "PBEsol": 2.0, "RPBE": 2.0}}, "run_times": ["r²SCAN+rVV10 relaxation of a bulk metal in the DFT code (1 atoms): 7 s on 8 vCPUs (AMD EPYC).", "r²SCAN+rVV10 relaxation of a clean slab (84 atoms): 137 s on 16 vCPUs (AMD EPYC).", "search for sites and paths on the learned potential PET-MAD-S v1.6.0 (85 atoms): 769 s on 8 vCPUs (AMD EPYC).", "r²SCAN+rVV10 single points that steer the search in the DFT code, 2 runs (85 atoms): 10 to 17 s each on one H100.", "search for sites and paths on the learned potential PET-MAD-S v1.6.0, corrected to the DFT points so far, 4 runs (85 atoms): 263 to 773 s each on 8 vCPUs (AMD EPYC, Intel Xeon).", "r²SCAN+rVV10 points that settle a minimum, and its search for lower states, in the DFT code, 2 runs (85 atoms): 24 to 40 s each on one H100.", "r²SCAN+rVV10 points that settle a saddle, and its search for lower states, in the DFT code, 2 runs (85 atoms): 29 to 34 s each on one H100.", "r²SCAN+rVV10 single point of a clean slab, with the search for lower states, in the DFT code (84 atoms): 140 s on 16 vCPUs (AMD EPYC).", "r²SCAN+rVV10 states of a free atom in the DFT code (1 atoms): 32 s on 8 vCPUs (AMD EPYC).", "r²SCAN+rVV10 single points for the adatom's vibrations in the DFT code, 2 runs (85 atoms): 16 to 19 s each on one H100.", "PBEsol relaxation of a bulk metal in the DFT code (1 atoms): 5 s on 8 vCPUs (AMD EPYC).", "PBEsol relaxation of a clean slab, 2 runs (84 atoms): 12 to 55 s each on 16 vCPUs (AMD EPYC).", "PBEsol single point of a clean slab, with the search for lower states, in the DFT code (84 atoms): 99 s on 16 vCPUs (AMD EPYC).", "PBEsol states of a free atom in the DFT code (1 atoms): 39 s on 8 vCPUs (AMD EPYC).", "PBEsol points that settle a minimum, and its search for lower states, in the DFT code, 2 runs (85 atoms): 22 to 29 s each on one H100.", "PBEsol points that settle a saddle, and its search for lower states, in the DFT code, 2 runs (85 atoms): 25 to 38 s each on one H100.", "PBEsol single points that steer the search in the DFT code (85 atoms): 10 s on one H100.", "RPBE relaxation of a bulk metal in the DFT code (1 atoms): 6 s on 8 vCPUs (AMD EPYC).", "RPBE relaxation of a clean slab, 2 runs (84 atoms): 13 to 66 s each on 16 vCPUs (AMD EPYC).", "RPBE single point of a clean slab, with the search for lower states, in the DFT code (84 atoms): 122 s on 16 vCPUs (AMD EPYC).", "RPBE states of a free atom in the DFT code (1 atoms): 84 s on 8 vCPUs (AMD EPYC 9755).", "RPBE points that settle a minimum, and its search for lower states, in the DFT code, 2 runs (85 atoms): 25 to 30 s each on one H100.", "RPBE points that settle a saddle, and its search for lower states, in the DFT code, 2 runs (85 atoms): 30 to 36 s each on one H100."]}